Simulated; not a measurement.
{"formula": "Hf4NbIn3", "space_group": "P4/mmm", "property": "plasma frequency and Fermi velocity", "method": {"name": "r²SCAN", "program": "The DFT code and BoltzTraP2 26.3.1", "known_error": "In our tests on 28 metals, its plasma frequencies missed the measured ones by 13% in the median and were mostly too high, most of all in the magnets Fe and FeSn, at 1.7 and 2.6 times the measured."}, "notes": ["BoltzTraP2 interpolated the bands from 5460 irreducible k-points. The sums over the Fermi surface are at 300 K, without spin–orbit coupling. The plasma frequency is Drude's, unscreened. All electrons are taken to have one mean free path λ, which isn't calculated. Correlations that make electrons heavier are left out."], "values": {"plasma_frequency_eV": 3.51, "rms_fermi_velocity_1e5_m_per_s": 4.35, "resistivity_times_mean_free_path_1e-16_ohm_m2": 18.5, "lowest_plasma_frequency_eV": 1.18, "highest_plasma_frequency_eV": 4.21, "resistivity_times_mean_free_path_along_best_axis_1e-16_ohm_m2": 12.9, "resistivity_times_mean_free_path_along_worst_axis_1e-16_ohm_m2": 135}, "structure": {"cell": {"a": 3.396, "c": 14.752}, "sites": [["Hf", "2g", 0, 0, 0.1077], ["Hf", "2g", 0, 0, 0.3677], ["Nb", "1c", 0.5, 0.5, 0], ["In", "1d", 0.5, 0.5, 0.5], ["In", "2h", 0.5, 0.5, 0.2371]], "relaxed_in": "r²SCAN", "starting_structure": "a calculated one from the Alexandria database"}, "ground_state": {"method": "r²SCAN", "program": "dft", "energy_above_hull_meV_per_atom": 69, "magnetic_order": "none"}, "notes_on_the_results": {"notes": ["The plasma frequency is 4.21 eV in the ab plane and 1.18 along c, with a root mean square of 3.51. On their own k-mesh, these sums have 0.53 states per eV and atom at the Fermi level.", "The resistivity times λ is 12.9 × 10⁻¹⁶ Ω m² in the ab plane and 135 along c, with a harmonic mean of 18.5."]}, "run_times": {"this_property": ["r²SCAN single point with band energies, 2 runs (8 atoms, 256 k-points): 27 s (bands at 63 k-points) and 34 s (bands at 128 k-points) on 4 vCPUs (Intel Xeon).", "r²SCAN single point with band energies, 11 runs (8 atoms, 256 k-points): from 13 s (bands at 330 k-points) to 43 s (bands at 2,000 k-points) on 16 vCPUs, summing to 4.5 min.", "BoltzTraP2, band interpolation and Boltzmann transport, 5 runs (8 atoms, 6 bands): from 3 s (63 irreducible k-points) to 34 s (2,000 irreducible k-points) on 4 vCPUs (AMD EPYC), summing to 53 s.", "BoltzTraP2, band interpolation and Boltzmann transport (8 atoms, 6 bands, 5,460 irreducible k-points): 2.8 min on 32 vCPUs (AMD EPYC).", "Together these used 2.8 vCPU-hours."]}}